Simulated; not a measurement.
{"formula": "BaSnV2O8", "space_group": "P-3", "property": "dielectric response", "method": {"name": "r²SCAN perturbation theory, at 0 K", "program": "dft", "known_error": "In our tests against measurements, in r²SCAN, electronic permittivities under 5, in transition metals' compounds, were typically 10% off (4 crystals), and static ones under 20 were 4% off (85, mostly measured at room temperature)."}, "notes": ["The indices and the reflectance, at normal incidence, hold well below the gap and above the vibrations, and the polarisability is by Clausius and Mossotti's relation. A single permittivity is a mean over directions, and the single index and the reflectance follow from the mean electronic permittivity. The principal indices are listed lowest first, and the birefringence is their spread.", "Tensors have x along a and y in the plane of a and b, and a Born tensor is that of the atom at its site's listed position, with a row for each direction of the field. An element's sites are numbered in the structure's order.", "The listed frequencies are harmonic, at Γ and transverse, with each degenerate set given once. Stability away from Γ wasn't calculated.", "The values leave out spin–orbit coupling.", "The remaining notes are on the crystal's structure and ground state.", "In our tests on thirteen oxides of pentavalent V, the gap in r²SCAN was from 13% narrower than the measured one to 30% wider, and more often wider."], "values": {"static_permittivity": 10.9, "electronic_permittivity": 3.52, "ionic_permittivity": 7.43, "refractive_index": 1.88, "principal_refractive_indices": [1.851, 1.887, 1.887], "birefringence": 0.037, "reflectance_below_the_gap": 0.093, "electronic_polarisability_Å3_per_formula_unit": 20.3, "static_permittivity_tensor": [[12.4, 0, 0], [0, 12.4, 0], [0, 0, 7.97]], "electronic_permittivity_tensor": [[3.56, 0, 0], [0, 3.56, 0], [0, 0, 3.42]], "born_charges_e": [{"site": "Ba", "mean": 2.71, "tensor": [[2.67, 0.12, 0], [-0.12, 2.67, 0], [0, 0, 2.8]]}, {"site": "Sn", "mean": 5.3, "tensor": [[5.39, 0.98, 0], [-0.98, 5.39, 0], [0, 0, 5.13]]}, {"site": "V", "mean": 3.67, "tensor": [[3.89, -0.53, 0], [0.53, 3.89, 0], [0, 0, 3.22]]}, {"site": "O1", "mean": -1.48, "tensor": [[-0.9, 0, 0], [0, -0.9, 0], [0, 0, -2.64]]}, {"site": "O2", "mean": -2.06, "tensor": [[-1.01, -0.31, 0.08], [-0.3, -3.67, 0.97], [0.11, 0.88, -1.52]]}], "infrared_active_frequencies_cm-1": [55, 125, 143, 185, 225, 309, 325, 388, 464, 809, 880, 942], "permittivity_that_each_adds": [2.44, 0.92, 0.95, 0.1, 1.41, 0.01, 0.19, 0.25, 0.07, 0.86, 0.22, 0.01], "other_optical_frequencies_cm-1": [95, 143, 205, 277, 354, 383, 439, 758, 937, 965], "highest_polar_longitudinal_frequency_cm-1": 980}, "structure": {"cell": {"a": 5.385, "c": 7.417}, "sites": [["Ba", "1a", 0, 0, 0], ["Sn", "1b", 0, 0, 0.5], ["V", "2d", "1/3", "2/3", 0.261], ["O", "2d", "1/3", "2/3", 0.0391], ["O", "6g", 0.0779, 0.3257, 0.3277]], "relaxed_in": "r²SCAN", "starting_structure": "a calculated one from the Alexandria database"}, "ground_state": {"method": "r²SCAN", "program": "dft", "energy_above_hull_meV_per_atom": 9, "magnetic_order": "none"}, "notes_on_the_results": {"notes": ["Of the 7.43 that the ions add to the mean permittivity, 2.44 comes from the vibration at 55 cm⁻¹ (kinetic energy 67% Ba, 14% O and 13% Sn), 1.41 from that at 225 cm⁻¹ (45% O and 45% Sn) and 0.95 from that at 143 cm⁻¹ (89% O). The polar vibrations' mean frequency, weighted by what each adds and taken over inverse squares, is 88 cm⁻¹.", "The lowest optical vibration's kinetic energy is 67% Ba, 14% O and 13% Sn, and the highest one's 70% O and 30% V.", "The structure's symmetry forbids piezoelectricity.", "The remaining notes are on the crystal's structure and ground state.", "The crystal lies 9 meV per atom above another structure of this formula, one from our own calculations in space group C2/m."]}, "run_times": {"this_property": ["r²SCAN DFPT Γ-point phonons, permittivity and Born charges with their ground state (12 atoms, 48 k-points, further k-points of its own for the field's response): 20 s on 16 vCPUs (Intel Xeon)."]}}